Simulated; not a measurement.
{"series": "Single H atoms in oxygen vacancies in amorphous In–Ga–Zn oxide (In:Ga:Zn = 5:1:6)", "what_changes": "the site, named by the metals about the O that was taken out", "about": "These values are gathered from the members' own records, and the series may have further members that aren't given here. A pair of members is compared in the methods that have both. The methods disagree on it if two put it in opposite orders, each by more than any stated margin, and it's otherwise too close to tell if one is within that margin. Signs are counted likewise. A percentage is null where the mean size is within the margin. Agreement between methods doesn't show that they're right.", "quantities": [{"quantity": "the level (+1/−1) from the conduction edge, in eV", "methods_and_checks": ["Plane-wave PAW DFT, in periodic amorphous cells of about 72 metal atoms that a learned potential quenched and r²SCAN relaxed. r²SCAN found the structures, and the hybrids are single points there. DD-PBE0 has 1/ε∞ of exact exchange, and HISS is a double range-separated hybrid. \"HSE06, relaxed\" is no single point, but has each structure converged again in HSE06. At each charge DFT relaxed starting structures about the site, and for a full shell that stayed there a learned potential proposed more. The lowest form at the site was taken, which needn't be the lowest in the cell. Where hops were searched, it then settled, step by step, into any lower minimum that it reaches with its electrons kept, either over less than 0.2 eV or, if that minimum is no hop away, by a way no higher than its lowest hop. Values are for the settled form unless they say otherwise. Only forms with the H on metal were searched, and a hydroxyl beside trapped electrons may lie lower. Further electrons count as the defect's if a metal within 4.2 Å of the H has a good share of them, so their trap may be a new bond beside it. Some starts at −1 moved metals or an O by 1 to 3 Å to make room for one, and how fast such a form arises is unknown. The learned potential followed up only the first round of those starts, and only where that gave a new or lower form. A formation energy has the Fermi level at the conduction edge, counts O from ½O₂ and H from ½H₂ at rest, and has Kumagai and Oba's correction for a charge's images. A level (q/q′) is the Fermi level at which those charges tie. Levels are counted from the same method's conduction edge in the perfect cell, with its atoms at rest, so a negative one is in the gap and a positive one in the band. A site that has no such form, as one that traps nothing, has no value. From each method's conduction edge, 29 levels lay on average 0.57 eV higher in r²SCAN than in the RPA with G₀W₀'s edge, and 0.40 higher in HSE06 (19 and 14% of G₀W₀'s gap). DD-PBE0's and HISS's differed from the RPA's by 2 and 5% of it (root mean squares), though their gaps are 17% wider. In a larger sample r²SCAN's offset from the RPA was about 60% greater in Ga₂O₃ than in In-rich films, and HSE06's 35% (from seven and eight levels), so both probably understate a fall in levels with Ga. Shallow forms may ionise in a larger cell, and are commonest in films with little Ga. We found no measured thermodynamic level or formation energy of this defect in an amorphous film, so those and their trends with composition are unchecked. In crystalline ZnO, r²SCAN makes H on an O site a shallow donor, as is observed. Five of hydrogen's harmonic wavenumbers in crystalline ZnO and In₂O₃ were 5.3% from measured ones in r²SCAN (root mean square, with the stretches' anharmonicity taken out), which just misses our bar of 5%. This defect's two were 8% low and 5% high. HSE06's gap of amorphous InGaZnO₄ is 21% under measured ones, and DD-PBE0's and HISS's are 8 to 9% over."], "members": [{"member": "cell 1, site 137 (InZn3)", "note": "Its trapped form is shallow in r²SCAN.", "r²SCAN": 1.48, "HSE06": 1.35, "DD-PBE0": 1.04, "HISS": 1.11, "HSE06, relaxed": 1.3}, {"member": "cell 1, site 138 (InGaZn)", "note": "Its trapped form is shallow in r²SCAN.", "r²SCAN": 1.37, "HSE06": 1.27, "DD-PBE0": 0.95, "HISS": 1.06, "HSE06, relaxed": 1.19}, {"member": "cell 1, site 149 (In2Zn2)", "note": "Its trapped form is shallow in r²SCAN.", "r²SCAN": 0.8, "HSE06": 0.61, "DD-PBE0": 0.29, "HISS": 0.27, "HSE06, relaxed": 0.57}, {"member": "cell 2, site 109 (InGaZn2)", "note": "Its trapped form is shallow in r²SCAN.", "r²SCAN": 1.25, "HSE06": 1.11, "DD-PBE0": 0.8, "HISS": 0.98}, {"member": "cell 2, site 133 (In2Zn2)", "r²SCAN": 0.62, "HSE06": 0.41, "DD-PBE0": 0.08, "HISS": 0.08}, {"member": "cell 2, site 145 (In3)", "note": "Its trapped form is shallow in r²SCAN.", "r²SCAN": 0.93, "HSE06": 0.74, "DD-PBE0": 0.42, "HISS": 0.51, "HSE06, relaxed": 0.69}, {"member": "cell 3, site 73 (InGaZn)", "note": "Its defect led to a lower form of the cell. Its trapped form is shallow in r²SCAN.", "r²SCAN": 1.11, "HSE06": 0.96, "DD-PBE0": 0.63, "HISS": 0.65, "HSE06, relaxed": 0.89}, {"member": "cell 3, site 79 (In2Zn2)", "r²SCAN": 0.43, "HSE06": 0.26, "DD-PBE0": -0.06, "HISS": -0.05, "HSE06, relaxed": 0.23}, {"member": "cell 3, site 97 (In4)", "note": "Its trapped form is shallow in r²SCAN.", "r²SCAN": 0.99, "HSE06": 0.77, "DD-PBE0": 0.46, "HISS": 0.47, "HSE06, relaxed": 0.72}, {"member": "cell 4, site 115 (InGaZn2)", "note": "Its trapped form is shallow in r²SCAN.", "r²SCAN": 1.25, "HSE06": 1.09, "DD-PBE0": 0.77, "HISS": 0.82, "HSE06, relaxed": 1.05}, {"member": "cell 4, site 151 (InGaZn)", "note": "Its defect led to a lower form of the cell. Its trapped form is shallow in r²SCAN.", "r²SCAN": 0.91, "HSE06": 0.76, "DD-PBE0": 0.43, "HISS": 0.44, "HSE06, relaxed": 0.71}, {"member": "cell 4, site 81 (In2Zn2)", "note": "Its trapped form is shallow in r²SCAN.", "r²SCAN": 1.12, "HSE06": 0.94, "DD-PBE0": 0.62, "HISS": 0.68, "HSE06, relaxed": 0.91}, {"member": "cell 5, site 123 (In3Ga)", "note": "Its trapped form is shallow in r²SCAN.", "r²SCAN": 1.08, "HSE06": 0.94, "DD-PBE0": 0.62, "HISS": 0.74, "HSE06, relaxed": 0.9}, {"member": "cell 5, site 148 (In2Zn2)", "note": "Its trapped form is shallow in r²SCAN.", "r²SCAN": 1.24, "HSE06": 1.06, "DD-PBE0": 0.74, "HISS": 0.8, "HSE06, relaxed": 1.02}, {"member": "cell 5, site 76 (Zn4)", "note": "Its trapped form is shallow in r²SCAN.", "r²SCAN": 0.76, "HSE06": 0.57, "DD-PBE0": 0.25, "HISS": 0.28, "HSE06, relaxed": 0.52}, {"member": "cell 6, site 120 (In2Zn2)", "note": "Its trapped form is shallow in r²SCAN.", "r²SCAN": 1.29, "HSE06": 1.14, "DD-PBE0": 0.82, "HISS": 0.9, "HSE06, relaxed": 1.1}, {"member": "cell 6, site 130 (InZn2)", "note": "Its trapped form is shallow in r²SCAN.", "r²SCAN": 0.99, "HSE06": 0.71, "DD-PBE0": 0.39, "HISS": 0.4, "HSE06, relaxed": 0.67}, {"member": "cell 6, site 133 (In3)", "note": "Its trapped form is shallow in r²SCAN.", "r²SCAN": 0.88, "HSE06": 0.6, "DD-PBE0": 0.28, "HISS": 0.23}, {"member": "cell 7, site 100 (In3Zn)", "r²SCAN": 1.11, "HSE06": 0.94, "DD-PBE0": 0.61, "HISS": 0.61, "HSE06, relaxed": 0.9}, {"member": "cell 7, site 101 (In2Zn2)", "note": "Its trapped form is shallow in r²SCAN.", "r²SCAN": 1.08, "HSE06": 0.94, "DD-PBE0": 0.62, "HISS": 0.73, "HSE06, relaxed": 0.91}, {"member": "cell 7, site 121 (In2Ga)", "note": "Its defect led to a lower form of the cell.", "r²SCAN": 1.0, "HSE06": 0.85, "DD-PBE0": 0.53, "HISS": 0.57, "HSE06, relaxed": 0.8}], "agreement": {"margin": 0.05, "all methods": {"on_each_member's_sign": {"agree": 20, "disagree": 1}, "on_each_pair's_order": {"agree": 179, "disagree": 1, "too_close_to_tell": 30}}, "HSE06 against r²SCAN": {"on_each_member's_sign": {"agree": 21, "disagree": 0}, "on_each_pair's_order": {"agree": 181, "disagree": 0, "too_close_to_tell": 29}, "mean_difference": -0.175, "mean_absolute_difference_as_percent_of_the_mean_size": 16.9, "mean_absolute_difference_in_changes_between_members_as_percent_of_their_mean_size": 17.0}, "DD-PBE0 against r²SCAN": {"on_each_member's_sign": {"agree": 20, "disagree": 1}, "on_each_pair's_order": {"agree": 181, "disagree": 0, "too_close_to_tell": 29}, "mean_difference": -0.495, "mean_absolute_difference_as_percent_of_the_mean_size": 47.9, "mean_absolute_difference_in_changes_between_members_as_percent_of_their_mean_size": 17.5}, "HISS against r²SCAN": {"on_each_member's_sign": {"agree": 20, "disagree": 0, "too_close_to_tell": 1}, "on_each_pair's_order": {"agree": 179, "disagree": 1, "too_close_to_tell": 30}, "mean_difference": -0.448, "mean_absolute_difference_as_percent_of_the_mean_size": 43.4, "mean_absolute_difference_in_changes_between_members_as_percent_of_their_mean_size": 37.1}, "HSE06, relaxed against r²SCAN": {"on_each_member's_sign": {"agree": 18, "disagree": 0}, "on_each_pair's_order": {"agree": 131, "disagree": 0, "too_close_to_tell": 22}, "mean_difference": -0.214, "mean_absolute_difference_as_percent_of_the_mean_size": 20.4, "mean_absolute_difference_in_changes_between_members_as_percent_of_their_mean_size": 14.3}}}, {"quantity": "the level (+1/−1) from the conduction edge once each charge has made the most downhill of its lowest few hops, if any, in eV"}, {"quantity": "the formation energy at charge +1, in eV"}, {"quantity": "the formation energy at charge −1, in eV"}, {"quantity": "the energy of filling the same site's vacancy from H₂, from charge 0 to +1, for each H and with electrons at the conduction edge, in eV"}, {"quantity": "the energy of filling the same site's vacancy from H₂, from charge +2 to +1, for each H and with electrons at the conduction edge, in eV"}, {"quantity": "the barrier of the lowest hop found at charge +1 (from H on metal to a hydroxyl), in eV"}, {"quantity": "the barrier of the lowest hop found at charge +1 (H moves among the metals), in eV"}]}